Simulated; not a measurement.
{"formula": "BaCeTi2O5", "space_group": "P4/mmm", "property": "magnetic ground state among collinear orders", "method": {"name": "r²SCAN+U (U = 1 eV on Ce and 1.4 eV on Ti)", "program": "dft", "known_error": "On oxides and halides of Ce and uranium we have tested it on only two measured magnets, which are too few to give its error."}, "notes": ["The moments are spins alone, and a site's is that within a sphere whose radius is about 0.4 of its atom's shortest bond.", "A label such as O2 counts that element's sites, in the structure's order.", "The electrons with a U may settle in several states, and this is the lowest that a search found in this cell. The moment on Ce is the spin alone, without the orbital moment, which opposes the spin and is usually larger."], "caution": "Some of these results are doubtful; see the notes after them.", "values": {"magnetic_order": "antiferromagnetic", "kind_of_order_is_decided_in_this_method": true, "net_moment_μB_per_formula_unit": 0.0, "site_moments_μB": {"Ce": [0.94, -0.94], "Ti": [0.47, -0.47, 0.29, -0.29], "O2": [0.02, -0.02]}, "list_of_orders": [{"order": "the ground state's order (spins opposed in all of the Ti–Ti pairs at 3.58 Å, none at 3.97 Å, none at 4.08 Å and half of the Ce–Ti pairs at 3.33 Å)", "energy_meV_per_magnetic_atom": -16.9}, {"order": "parallel spins", "energy_meV_per_magnetic_atom": 0}, {"order": "parallel spins (0.4 μB on only half of the Ti)", "energy_meV_per_magnetic_atom": 0.6}, {"order": "Ce opposed to Ti (spins opposed in none of the Ti–Ti pairs at 3.58 Å, none at 3.97 Å, none at 4.08 Å and all of the Ce–Ti pairs at 3.33 Å)", "energy_meV_per_magnetic_atom": 2.8}]}, "structure": {"cell": {"a": 3.977, "c": 7.651}, "sites": [["Ba", "1a", 0, 0, 0], ["Ce", "1b", 0, 0, 0.5], ["Ti", "2h", 0.5, 0.5, 0.2668], ["O", "1c", 0.5, 0.5, 0], ["O", "4i", 0, 0.5, 0.2816]], "relaxed_in": "r²SCAN+U (U = 1 eV on Ce and 1.4 eV on Ti)", "starting_structure": "a calculated one, made by putting other elements into a structure from the Materials Project or the Crystallography Open Database and relaxing it with the learned potential PET-OMat"}, "ground_state": {"method": "r²SCAN+U", "program": "dft", "energy_above_hull_meV_per_atom": 31}, "notes_on_the_results": {"notes": ["By their coarse meshes of k-points, the list's energies can be several meV off.", "The lowest calculated mixture of competing phases rests on the fitted energy of Ti, with which that metal's compounds are usually off by 0.1 eV for each of its atoms, and seldom by over 0.3. Alloys and other metal-rich compounds of Ti are left out in r²SCAN+U, and one of them might lower the mixture.", "Spins are parallel out to 5.62 Å, and opposed in all of the Ce–Ce pairs at 7.65 Å and in none at 7.95 Å. The spins form alternating (001) layers, 7.7 Å apart. The pairs of Ti spins that O bridges at over 140° are Ti–O–Ti at 3.98 Å (173°) and 4.08 Å (180°), all parallel.", "This is the lowest state found from 16 collinear starts. The list's distances and energies, per Ce, are from rougher runs with fewer k-points, on the structure relaxed from parallel spins. With the two compared states relaxed and with the full k-points, this state lies 11.6 meV per Ce below parallel spins. The list leaves out further states, from +29 up.", "In its magnetic order, a distortion shifts atoms by up to 0.03 Å, which is averaged out in the structure that is given.", "The crystal comes out as a metal with its U, which suits insulators: a U favours moments, and an order of charges or orbitals that would open a gap can be missed."]}}